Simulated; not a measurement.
{"formula": "Ba12IrAg6", "space_group": "R-3", "property": "plasma frequency and Fermi velocity", "method": {"name": "r²SCAN", "program": "The DFT code and BoltzTraP2 26.3.1", "known_error": "In our tests on 28 metals, its plasma frequencies missed the measured ones by 13% in the median and were mostly too high, most of all in the magnets Fe and FeSn, at 1.7 and 2.6 times the measured."}, "notes": ["BoltzTraP2 interpolated the bands from 1112 irreducible k-points. The sums over the Fermi surface are at 300 K, without spin–orbit coupling. The plasma frequency is Drude's, unscreened. All electrons are taken to have one mean free path λ, which isn't calculated. Correlations that make electrons heavier are left out."], "structure": {"cell": {"a": 14.639, "c": 13.968}, "sites": [["Ba", "18f", 0.0272, 0.217, 0.3953], ["Ba", "18f", 0.0429, 0.1913, 0.8828], ["Ir", "3a", 0, 0, 0], ["Ag", "18f", 0.047, 0.2688, 0.6447]], "relaxed_in": "r²SCAN", "starting_structure": "a calculated one from the Alexandria database"}, "values": {"plasma_frequency_eV": 1.43, "rms_fermi_velocity_1e5_m_per_s": 2.31, "resistivity_times_mean_free_path_1e-16_ohm_m2": 59.8, "lowest_plasma_frequency_eV": 1.31, "highest_plasma_frequency_eV": 1.64, "resistivity_times_mean_free_path_along_best_axis_1e-16_ohm_m2": 47.4, "resistivity_times_mean_free_path_along_worst_axis_1e-16_ohm_m2": 68.9}, "ground_state": {"method": "r²SCAN", "program": "dft", "energy_above_hull_meV_per_atom": 54, "magnetic_order": "none"}, "notes_on_the_results": {"notes": ["The plasma frequency is 1.31 eV in the ab plane and 1.64 along c, with a root mean square of 1.43. On their own k-mesh, these sums have 0.66 states per eV and atom at the Fermi level.", "The resistivity times λ is 68.9 × 10⁻¹⁶ Ω m² in the ab plane and 47.4 along c, with a harmonic mean of 59.8."]}, "run_times": {"this_property": ["r²SCAN single point with band energies, 9 runs (19 atoms, 4×4×4 k-mesh): from 17 s (bands at 19 k-points) to 3.5 min (bands at 1,112 k-points) on 16 vCPUs, summing to 14 min.", "BoltzTraP2, band interpolation and Boltzmann transport, 5 runs (19 atoms): from 2 s (12 bands, 19 irreducible k-points) to 7 s (13 bands, 1,112 irreducible k-points) on 4 vCPUs (Intel Xeon), summing to 16 s.", "Together these used 3.7 vCPU-hours."]}}